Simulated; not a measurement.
{"material": "amorphous SiO₂/largely crystalline HfO₂ with an oxide layer of 50% Sr and 50% Zr", "family": "dipole layers between amorphous silica and largely crystalline hafnia", "design": {"dopant": "Zr", "codopant": "Sr", "share": 50}, "added_cations_1e14_per_cm2": {"Sr": 3.63, "Zr": 3.63}, "method": "Learned potentials made this structure. NEP89 quenched the two films, and PET-MAD relaxed them, and then, with every mass set to 25 u, melted the middle of the stack at 5000 K, held it at 3200 K for 4.5 ps, cooled it to 1400 K in 9 ps and then to 100 K, and relaxed it. r²SCAN at 500 eV (PAW, Γ point, dipole correction) then relaxed it for up to 12 steps, towards 0.12 eV/Å. Atoms tagged 0 stayed where the potentials put them, and those tagged 2 moved as one body. The undoped stacks' and crystalline oxides' values were calculated beforehand in the DFT code, with the same PAW files. A threshold shift is the vacuum step of a blank, which is the same stack with a layer of HfO₂, less this stack's.", "check_against_measurements": "This method missed its check: for six elements, differences between mean shifts were 0.32 V off, where 0.25 was allowed and predicting no change gives 0.44. That supports a large change's direction, and not its size. The other quantities are unchecked. Measured with Sr alone, in other stacks: the most negative of five caps of unknown dose (Kirsch et al., Applied Physics Letters, 2008), whose shifts were 0.25 to 0.6 V in size (Sivasubramani et al., VLSI Symposium 2007). No measured shift was compared for Zr.", "limits": "There is no silicon channel, gate metal or fixed charge, and the layer was put at the interface by hand. The potentials have no explicit long-range electrostatics. PET-MAD's energies favour large dipoles more than r²SCAN's do, so it probably exaggerates differences between layers. The slab's free faces can set its gap. The melt's height is fixed by an assumed volume for each oxide, which the added thickness mostly repeats.", "note": "This is one small glass. Its step scatters from glass to glass by 0.6 to 1.2 V, depending on the layer, so only the mean of many is a prediction. A state's shares are as the DFT code divides it among the atoms, and another division would give other shares.", "zero_of_the_shifts": "The blank only adds HfO₂ to HfO₂, which should shift nothing, yet its vacuum step lies 0.26 ± 0.05 V from that of the stack with no layer, for an unknown cause. So the zero of these shifts is unsure by about that much, and those from the blank were mostly more negative than the measured ones.", "threshold_shift_of_all_cells_V": {"mean": -0.602, "standard_error": 0.078, "cells": 128, "mean_from_the_stack_with_no_layer": -0.338}, "r2SCAN": {"vacuum_step_hafnia_less_silica_eV": -0.648, "slab_gap_eV": 3.542, "highest_filled_state_shares": {"O": 0.95, "Si": 0.0, "Hf": 0.05, "Zr": 0.0, "Sr": 0.0}, "lowest_empty_state_shares": {"O": 0.4, "Si": 0.02, "Hf": 0.09, "Zr": 0.47, "Sr": 0.02}, "threshold_shift_V": -0.721, "largest_force_left_eV_per_angstrom": 0.071, "dopants": {"Sr": {"effective_coordination_number": 4.88, "oxygen_bond_angstrom": 2.503, "share_of_its_oxygens_on_Si": 0.62, "share_of_its_oxygens_on_Hf": 0.38}, "Zr": {"effective_coordination_number": 5.45, "oxygen_bond_angstrom": 2.101, "share_of_its_oxygens_on_Si": 0.36, "share_of_its_oxygens_on_Hf": 0.73}}, "Si_O_Si_bridges": 42, "oxygens_on_one_Si": 12, "O_O_bonds": 0}, "structure_from_the_learned_potentials": {"cell_angstrom": [10.5, 10.5, 29.0], "elements": "O O Si O O O O Si Si O O Si O O O Si O O Si Si Si O O Si O O O Si O O Si Si O O O O O Si Si O O O Si Si O O Si O O Si O O O O O O O O O Si O Si Si O O O O Si Si O O Si Hf O O O Hf Hf O O O Hf O Hf O Hf Hf O O Hf Hf O O O O Hf O O O O Hf Hf O Hf Hf O O O O O O O O O Hf Hf Hf Hf O O O O O Hf O O Hf O O O O Hf O O O Hf Hf O O O Hf O O O Zr Zr O O O Sr Sr Sr Zr O O O O O Zr Sr O O O O", "tags": "10001011101011000110110111110011001110110101000100010101111001010000100011221212111121222222212221121212211211221112122212211111111212221122122111111111111111111111", "positions_angstrom": [[8.949, 1.481, 17.45], [0.514, 7.755, 8.008], [7.578, 5.099, 6.047], [5.448, 2.96, 7.401], [8.839, 3.519, 14.69], [6.96, 9.418, 5.83], [9.359, 10.11, 10.974], [7.317, 2.891, 14.465], [3.386, 0.047, 9.492], [1.35, 4.02, 5.463], [2.407, 9.043, 13.34], [0.034, 3.964, 6.447], [0.461, 1.583, 10.998], [4.789, 8.332, 12.485], [3.249, 5.728, 5.693], [6.077, 6.374, 8.301], [7.47, 6.648, 5.473], [9.737, 6.112, 9.665], [9.64, 1.087, 10.244], [3.808, 7.034, 6.457], [7.05, 2.293, 11.446], [8.501, 2.17, 10.722], [5.039, 7.69, 5.628], [7.93, 9.495, 14.394], [0.427, 7.299, 11.618], [7.062, 9.303, 10.187], [7.579, 9.674, 12.813], [5.402, 4.828, 10.679], [6.71, 7.757, 7.734], [0.316, 5.029, 7.638], [6.139, 10.455, 9.629], [3.333, 8.898, 12.034], [4.504, 6.445, 7.831], [2.979, 3.756, 7.534], [7.259, 2.046, 13.05], [3.027, 10.305, 11.114], [9.131, 5.363, 12.275], [4.164, 3.02, 8.358], [9.523, 6.53, 11.221], [4.149, 6.381, 14.332], [4.05, 3.232, 5.21], [1.793, 5.94, 9.639], [5.555, 2.891, 5.795], [8.072, 9.171, 11.385], [9.461, 0.794, 8.641], [3.743, 1.508, 8.766], [9.966, 0.881, 7.111], [4.746, 9.709, 9.442], [0.534, 10.145, 6.799], [2.902, 4.169, 5.943], [2.411, 9.718, 8.538], [6.14, 6.024, 9.854], [6.595, 4.036, 5.283], [6.098, 1.192, 10.706], [0.008, 2.388, 6.835], [8.598, 8.0, 14.626], [6.504, 3.783, 11.249], [1.849, 5.311, 12.302], [2.86, 7.68, 11.074], [0.559, 6.25, 8.649], [9.084, 4.483, 5.881], [5.03, 6.772, 13.043], [1.488, 8.949, 7.453], [4.458, 3.924, 9.694], [8.576, 0.774, 6.301], [6.12, 1.372, 5.62], [6.996, 5.216, 7.582], [7.029, 0.372, 6.556], [1.826, 6.461, 11.198], [2.605, 8.134, 6.567], [6.599, 0.377, 8.18], [6.583, 7.89, 6.109], [2.082, 9.089, 18.057], [3.096, 9.113, 19.977], [6.652, 5.541, 23.782], [1.734, 0.293, 21.976], [2.121, 2.392, 17.092], [2.844, 9.04, 22.258], [0.162, 6.075, 17.487], [9.51, 3.791, 21.777], [8.658, 4.053, 17.927], [4.572, 3.724, 19.674], [5.643, 9.098, 19.872], [9.72, 3.906, 19.711], [4.21, 2.043, 23.746], [1.893, 5.366, 18.426], [0.258, 0.289, 23.363], [4.264, 0.293, 21.782], [9.459, 2.042, 23.737], [2.847, 2.042, 22.267], [8.094, 5.54, 22.254], [9.457, 5.545, 23.733], [6.654, 9.036, 23.782], [3.231, 1.974, 20.062], [1.401, 2.041, 23.79], [5.509, 0.287, 23.367], [4.261, 3.79, 21.783], [8.35, 5.475, 20.069], [8.36, 8.858, 20.137], [6.98, 3.788, 21.975], [4.481, 7.304, 19.603], [5.508, 7.288, 23.36], [3.136, 5.534, 20.102], [5.508, 3.789, 23.368], [8.096, 2.039, 22.26], [0.575, 8.565, 19.158], [5.973, 7.367, 18.073], [1.731, 3.791, 21.976], [5.625, 5.561, 19.774], [2.989, 7.164, 18.037], [9.508, 7.289, 21.771], [6.98, 0.289, 21.972], [0.718, 3.466, 18.366], [5.728, 2.018, 19.684], [7.344, 2.272, 18.324], [0.256, 3.79, 23.365], [9.51, 7.461, 16.444], [2.844, 5.542, 22.26], [1.4, 5.543, 23.784], [9.512, 0.294, 21.775], [8.409, 7.636, 11.422], [4.258, 7.288, 21.776], [6.653, 2.037, 23.786], [4.507, 0.319, 19.678], [8.379, 2.367, 20.028], [1.795, 4.456, 16.244], [7.24, 8.947, 18.539], [1.38, 0.521, 17.597], [3.953, 10.216, 17.7], [7.793, 5.923, 16.238], [8.505, 7.233, 18.246], [0.256, 7.29, 23.357], [0.757, 8.652, 16.342], [1.727, 7.291, 21.965], [4.211, 9.038, 23.732], [8.094, 9.039, 22.252], [7.133, 5.615, 18.305], [0.493, 5.554, 19.976], [6.978, 7.29, 21.965], [1.402, 9.037, 23.782], [9.822, 7.257, 19.784], [9.46, 9.041, 23.728], [4.209, 5.543, 23.738], [10.1, 5.842, 14.994], [10.078, 0.302, 16.501], [8.02, 5.755, 14.197], [3.798, 1.914, 16.03], [0.552, 2.245, 15.784], [3.356, 3.884, 18.069], [0.174, 3.59, 12.505], [0.531, 10.228, 12.726], [4.588, 4.411, 15.772], [5.319, 0.524, 16.247], [6.462, 0.358, 17.925], [4.701, 5.603, 11.899], [9.242, 0.017, 14.596], [6.501, 4.273, 14.265], [8.705, 9.329, 17.03], [10.184, 4.211, 16.314], [1.853, 6.855, 14.507], [6.522, 9.819, 15.177], [6.604, 6.775, 13.348], [6.636, 2.084, 15.715], [6.059, 3.877, 17.931]]}, "structure_after_r2SCAN": {"cell_angstrom": [10.5, 10.5, 29.0], "elements": "O O Si O O O O Si Si O O Si O O O Si O O Si Si Si O O Si O O O Si O O Si Si O O O O O Si Si O O O Si Si O O Si O O Si O O O O O O O O O Si O Si Si O O O O Si Si O O Si Hf O O O Hf Hf O O O Hf O Hf O Hf Hf O O Hf Hf O O O O Hf O O O O Hf Hf O Hf Hf O O O O O O O O O Hf Hf Hf Hf O O O O O Hf O O Hf O O O O Hf O O O Hf Hf O O O Hf O O O Zr Zr O O O Sr Sr Sr Zr O O O O O Zr Sr O O O O", "tags": "10001011101011000110110111110011001110110101000100010101111001010000100011221212111121222222212221121212211211221112122212211111111212221122122111111111111111111111", "positions_angstrom": [[9.424, 1.528, 17.211], [0.514, 7.755, 8.008], [7.578, 5.099, 6.047], [5.448, 2.96, 7.401], [9.175, 3.475, 14.491], [6.96, 9.418, 5.83], [9.554, 10.042, 10.872], [7.639, 2.892, 14.369], [3.437, 0.03, 9.456], [1.35, 4.02, 5.463], [2.612, 8.903, 13.221], [0.034, 3.964, 6.447], [0.599, 1.58, 10.892], [5.009, 8.315, 12.311], [3.249, 5.728, 5.693], [6.077, 6.374, 8.301], [7.47, 6.648, 5.473], [9.75, 6.09, 9.617], [9.749, 1.06, 10.219], [3.808, 7.034, 6.457], [7.134, 2.223, 11.425], [8.588, 2.077, 10.734], [5.039, 7.69, 5.628], [8.265, 9.512, 14.226], [0.581, 7.303, 11.483], [7.2, 9.274, 10.107], [7.762, 9.703, 12.69], [5.492, 4.777, 10.659], [6.71, 7.757, 7.734], [0.316, 5.029, 7.638], [6.206, 10.402, 9.629], [3.524, 8.83, 11.912], [4.504, 6.445, 7.831], [2.979, 3.756, 7.534], [7.343, 1.995, 13.026], [3.121, 10.28, 11.083], [9.365, 5.306, 12.182], [4.164, 3.02, 8.358], [9.67, 6.513, 11.169], [4.482, 6.486, 14.293], [4.05, 3.232, 5.21], [1.842, 5.92, 9.559], [5.555, 2.891, 5.795], [8.242, 9.145, 11.284], [9.461, 0.794, 8.641], [3.743, 1.508, 8.766], [9.966, 0.881, 7.111], [4.798, 9.678, 9.412], [0.534, 10.145, 6.799], [2.902, 4.169, 5.943], [2.411, 9.718, 8.538], [6.179, 6.006, 9.843], [6.595, 4.036, 5.283], [6.155, 1.115, 10.729], [0.008, 2.388, 6.835], [8.962, 8.025, 14.386], [6.597, 3.708, 11.162], [2.059, 5.345, 12.217], [3.049, 7.65, 10.907], [0.559, 6.25, 8.649], [9.084, 4.483, 5.881], [5.295, 6.792, 12.95], [1.488, 8.949, 7.453], [4.483, 3.912, 9.698], [8.576, 0.774, 6.301], [6.12, 1.372, 5.62], [6.996, 5.216, 7.582], [7.029, 0.372, 6.556], [1.979, 6.468, 11.097], [2.605, 8.134, 6.567], [6.599, 0.377, 8.18], [6.583, 7.89, 6.109], [2.52, 9.121, 17.787], [3.555, 9.138, 19.675], [7.152, 5.578, 23.487], [2.233, 0.33, 21.681], [2.543, 2.413, 16.792], [3.344, 9.077, 21.963], [0.604, 6.121, 17.199], [10.01, 3.829, 21.483], [9.086, 4.102, 17.64], [5.024, 3.769, 19.389], [6.098, 9.124, 19.629], [10.169, 3.927, 19.424], [4.71, 2.08, 23.452], [2.331, 5.405, 18.148], [0.758, 0.327, 23.068], [4.763, 0.331, 21.487], [9.958, 2.08, 23.443], [3.347, 2.08, 21.972], [8.594, 5.578, 21.959], [9.957, 5.583, 23.439], [7.153, 9.073, 23.488], [3.705, 2.004, 19.764], [1.901, 2.078, 23.495], [6.008, 0.324, 23.072], [4.76, 3.827, 21.488], [8.828, 5.511, 19.79], [8.838, 8.894, 19.846], [7.479, 3.826, 21.68], [4.924, 7.352, 19.321], [6.007, 7.325, 23.066], [3.598, 5.577, 19.8], [6.008, 3.826, 23.073], [8.596, 2.077, 21.965], [1.02, 8.614, 18.887], [6.398, 7.414, 17.816], [2.23, 3.828, 21.682], [6.078, 5.617, 19.531], [3.411, 7.195, 17.723], [10.008, 7.327, 21.476], [7.48, 0.326, 21.678], [1.136, 3.491, 18.044], [6.2, 2.08, 19.438], [7.768, 2.307, 18.038], [0.755, 3.828, 23.071], [9.91, 7.495, 16.194], [3.344, 5.58, 21.966], [1.9, 5.58, 23.489], [10.012, 0.332, 21.48], [8.559, 7.612, 11.372], [4.758, 7.325, 21.482], [7.153, 2.074, 23.492], [5.012, 0.37, 19.407], [8.846, 2.403, 19.732], [2.211, 4.488, 15.94], [7.672, 8.982, 18.288], [1.821, 0.547, 17.286], [4.383, 10.249, 17.434], [8.094, 5.999, 16.033], [8.938, 7.274, 17.984], [0.755, 7.327, 23.063], [1.138, 8.688, 16.085], [2.227, 7.328, 21.671], [4.71, 9.076, 23.438], [8.594, 9.077, 21.958], [7.56, 5.663, 18.071], [0.956, 5.575, 19.68], [7.478, 7.327, 21.67], [1.902, 9.075, 23.488], [10.283, 7.286, 19.496], [9.959, 9.078, 23.433], [4.708, 5.58, 23.443], [10.395, 5.817, 14.784], [10.492, 0.324, 16.245], [8.296, 5.771, 14.047], [4.218, 1.956, 15.74], [0.981, 2.268, 15.46], [3.764, 3.898, 17.8], [0.477, 3.553, 12.468], [0.806, 10.179, 12.561], [4.942, 4.499, 15.617], [5.696, 0.546, 16.041], [6.857, 0.39, 17.74], [4.864, 5.551, 11.918], [9.554, 0.058, 14.366], [6.828, 4.274, 14.163], [9.106, 9.368, 16.752], [10.592, 4.189, 16.074], [2.183, 6.778, 14.46], [6.888, 9.789, 15.061], [6.87, 6.786, 13.19], [7.089, 2.108, 15.688], [6.477, 3.933, 17.701]]}, "run_times": ["melt and quench of 2 cells with the learned potential PET-MAD, 64 runs (164 atoms): 3,184 to 4,962 s each on 4 vCPUs (AMD EPYC, Intel Xeon).", "r²SCAN relaxation, 128 runs (164 atoms): 120 to 1,260 s each on 16 vCPUs (AMD EPYC, Intel Xeon).", "HSE06 single point, 4 runs (164 atoms): 461 to 1,024 s each on 16 vCPUs (AMD EPYC, Intel Xeon)."]}